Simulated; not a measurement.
{"formula": "BaYMnS4", "space_group": "P-1", "property": "altermagnetism and spin splitting", "method": {"name": "r²SCAN", "program": "dft", "known_error": "Its classing of a given order agreed with a second analysis for all 137 antiferromagnets in our tests, so it is as sure as the calculated order and structure."}, "notes": ["These values belong to the calculated collinear order, which may well not be the real one, and another order would have others.", "The remaining notes are on the crystal's structure and ground state.", "r²SCAN can choose the wrong magnetic order, or give one to a crystal that really has none."], "caution": "The crystal's structure or ground state is in some doubt; see the notes after the results.", "structure": {"cell": {"a": 6.307, "b": 6.685, "c": 8.542, "alpha": 72.45, "beta": 89.95, "gamma": 85.06}, "sites": [["Ba", "2i", 0.2461, 0.259, 0.4395], ["Y", "2i", 0.2097, 0.2442, 0.9418], ["Mn", "2i", 0.2666, 0.7652, 0.8256], ["S", "2i", 0.0067, 0.9865, 0.2251], ["S", "2i", 0.2287, 0.5553, 0.0883], ["S", "2i", 0.2518, 0.5654, 0.6497], ["S", "2i", 0.4972, 0.9944, 0.2094]], "relaxed_in": "r²SCAN", "starting_structure": "a calculated one from the Alexandria database"}, "values": {"is_altermagnet": false, "largest_spin_moment_within_a_sphere_μB": 3.45}, "ground_state": {"method": "r²SCAN", "program": "dft", "energy_above_hull_meV_per_atom": 98, "magnetic_order": "antiferromagnetic"}, "notes_on_the_results": {"notes": ["In the calculated order, spins are parallel out to 4.69 Å, and opposed in all of the Mn–Mn pairs at 5.33 Å and in none at 5.82 Å. The real crystal's pattern can be another.", "It isn't an altermagnet, since a translation takes one spin's atoms to the other's, which makes the two spins' bands the same at every k-point. None of the orders that were searched is one.", "The remaining notes are on the crystal's structure and ground state.", "The crystal's relaxation began in space group P2_1/m with 14 atoms in the primitive cell, and didn't keep that symmetry.", "Without a U, the gap in r²SCAN of a compound with moments on an open d shell can be several times too narrow."]}}